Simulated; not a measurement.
{"formula": "Be2GeSiAs4", "space_group": "I-4", "property": "point defect", "of": {"defect": "Si on Ge's site"}, "method": {"name": "HSE06 supercell at one k-point, with the atoms held where r²SCAN left them after a search in PBEsol, and corrected for its size", "program": "VASP 6.6.1, with our DFT code for the band gap and the permittivities, and pydefect 0.10.1 for the correction", "known_error": "This sort of defect wasn't checked systematically, but donors' levels deeper than 0.1 eV were 0.3 eV from measured ones on average, and anion vacancies' 0.5 eV."}, "notes": ["Charges from +2 to −2 were calculated, in a supercell of 48 atoms whose images lie 10.0 Å apart. There, at one mean-value k-point, away from Γ, VASP relaxed 14 defect structures with PBEsol, and then, with r²SCAN, the best at each charge that the defect held. A relaxation stops, often at its first step in the second functional, once it is predicted to gain under 4 meV more in the first or 8 meV in the second, and that gain is counted. One that runs out of steps may have up to 50 meV left. The size correction (after Kumagai and Oba) uses a static permittivity of 11.3 to 11.6 by axis.", "VASP then ran HSE06 on one of the defect's structures and on the perfect cell, with the atoms held. Those are the states that were stable in r²SCAN or might become so, and the hybrid hasn't tested any other charge. The valence-band top is the perfect cell's highest level, moved by r²SCAN's step from its k-point to the true top, and the gap of 1.3 eV is HSE06's by our DFT code.", "An electron that might trap itself beside it wasn't sought. Only the nearest neighbours are listed, so longer bonds may be left out."], "values": {"host_band_gap_eV": 1.26, "stable_charges": [0], "transition_levels": []}, "structure": {"cell": {"a": 5.367, "c": 10.745}, "sites": [["Be", "2a", 0, 0, 0], ["Be", "2c", 0, 0.5, 0.25], ["Ge", "2b", 0, 0, 0.5], ["Si", "2d", 0, 0.5, 0.75], ["As", "8g", 0.2274, 0.2441, 0.1273]], "relaxed_in": "r²SCAN", "starting_structure": "a calculated one from the Open Quantum Materials Database"}, "ground_state": {"method": "r²SCAN", "program": "our DFT code", "energy_above_hull_meV_per_atom": 0, "magnetic_order": "none"}, "notes_on_the_results": {"notes": ["The defect is neutral at every Fermi level, with no level found in the gap. No positive state was found to be stable in the gap. No negative state was found to be stable in the gap.", "Counting from the valence-band top, the study from r²SCAN's energies, in the same gap, has no level in the gap.", "At a charge of 0, it has 4 As at 2.36 Å, where Ge had 4 As at 2.43 Å.", "The remaining notes are on the crystal's structure and ground state.", "At its size, the gap in r²SCAN is typically 20 to 40% too narrow, by our tests, and can be under half the real one."]}, "run_times": {"this_property": ["Our DFT code, r²SCAN single point (8 atoms, 75 k-points): 5 s on 4 vCPUs (AMD EPYC).", "Our DFT code, HSE06 single point with band energies (8 atoms, 5×5×5 k-mesh, bands at 2 k-points): 59 s on 16 vCPUs (AMD EPYC).", "Our DFT code, r²SCAN single point with band energies (8 atoms, 128 k-points, bands at 4 k-points): 10 s on 4 vCPUs (AMD EPYC).", "Our DFT code, r²SCAN DFPT Γ-point phonons, permittivity and Born charges with their ground state (8 atoms, 128 k-points, 432-point k-mesh for the density and further k-points of its own for the field's response): 75 s on 16 vCPUs (AMD EPYC).", "pydefect, finite-size charge corrections, 11 runs: 2 s each on 4 vCPUs (AMD EPYC), summing to 22 s.", "Its runs, timed or not, include those on the perfect crystal, and the semilocal search for the defect's structures."]}}